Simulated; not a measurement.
{"formula": "Sn2O(CN2)", "space_group": "Pccn", "property": "point defect", "of": {"defect": "F on O's site"}, "method": {"name": "r²SCAN supercell at one k-point, searched from several starting structures in PBEsol, relaxed in VASP, given its energies by single points in our DFT code, corrected for its size, and set against HSE06's band edges", "program": "VASP 6.6.1 for the supercells' structures, with our DFT code for their energies, our DFT code for the band edges and the permittivity, and pydefect 0.10.1 for the correction", "known_error": "Twenty donors' levels were 0.15 eV from measured ones on average, but the seven deeper than 0.1 eV were 0.4 off and the worst 1.4; formation energies were 0.5 eV off for Schottky and Frenkel pairs, nearly all in halides, and a like calculation of neutral oxygen vacancies was 0.8 eV off. All those tests but the oxygen vacancies' had VASP's energies for the supercells, and not our DFT code's. The cells weren't relaxed again in our DFT code, which would usually change the energies only slightly."}, "notes": ["Charges from +1 to −1 were calculated, in a supercell of 96 atoms whose images lie 11.1 Å apart. There, at one mean-value k-point, away from Γ, VASP relaxed eleven defect structures with PBEsol, and then, with r²SCAN, the best at each charge that the defect held. A relaxation stops, often at its first step in the second functional, once it is predicted to gain under 4 meV more in the first or 8 meV in the second, and that gain is counted. One that runs out of steps may have up to 50 meV left. The size correction (after Kumagai and Oba) uses a static permittivity of 12 to 69 by axis.", "Only the nearest neighbours are listed, so longer bonds may be left out.", "The remaining notes are on the crystal's structure and ground state.", "The gap in r²SCAN is typically 20 to 30% too narrow, by our tests."], "caution": "Some of these results are doubtful; see the notes after them.", "structure": {"cell": {"a": 5.46, "b": 13.506, "c": 5.561}, "sites": [["Sn", "8e", 0.0476, 0.1505, 0.4651], ["C", "4a", 0, 0, 0], ["O", "4c", 0.25, 0.25, 0.2504], ["N", "8e", 0.1231, 0.0665, 0.0874]], "relaxed_in": "r²SCAN", "starting_structure": "a calculated one from the Materials Cloud three-dimensional crystals database, as copied in the data set Massive Atomic Diversity"}, "values": {"host_band_gap_eV": 2.0, "stable_charges": [1, -1], "transition_levels": [{"charges": "+1/-1", "above_valence_band_eV": 1.82, "below_conduction_band_eV": 0.18}], "formation_energy_with_fermi_level_at_valence_band_top_eV": {"+1": -0.44, "-1": 3.2}, "formation_energy_with_fermi_level_in_mid_gap_eV": 0.56, "growth_for_these_energies": {"chemical_potentials_from_elements_at_0_K_eV": {"F": -3.62, "O": -2.8}, "in_equilibrium_with": ["the phases into which the crystal would decompose, in its place", "elemental Sn", "solid SnO₂ from the Materials Project", "solid Sn₄OF₆ from the Materials Project"]}}, "ground_state": {"method": "r²SCAN", "program": "our DFT code", "energy_above_hull_meV_per_atom": 78, "magnetic_order": "none"}, "notes_on_the_results": {"notes": ["Aligned by the mean electrostatic potential, HSE06's valence-band top lies 0.24 eV below r²SCAN's, and its conduction-band bottom 0.19 eV above r²SCAN's, whose gap is 1.56 eV with the supercell's settings. These values leave out spin–orbit coupling, which hardly changes the ground state's gap. Unless it is said below, a deep level stays put while those edges move, so its depth changes by that edge's shift.", "The formation energies and levels are from single points in our DFT code with r²SCAN, at the same k-point, on the structures that VASP relaxed: the perfect cell's and the defect's at charges of +1 and −1, and also as the trapped electron distorts it. The elements' energies are our DFT code's too, as the chemical potentials are. The structures, the spins and the orbitals that decide which states count are VASP's. So are r²SCAN's own gap and band edges above.", "The level (+1/−1) takes more than one electron at once (negative U), and there the charge 0 lies 0.16 eV higher with its electron self-trapped (and its self-interaction taken out).", "At a charge of +1, it has 4 Sn at 2.21 to 2.64 Å and 1 O at 2.65 Å, where O had 4 Sn at 2.11 to 2.35 Å and 1 O at 2.78 Å. At a charge of −1, it has 2 Sn at 2.20 to 2.36 Å, where O had 4 Sn at 2.11 to 2.35 Å (of which 2 Sn are now 2.72 to 3.60 Å away), and lies 1.7 Å off the site.", "By these energies the crystal can't form from N₂ and O₂ at 1000 K and 1 bar (−1.03 eV for N and −1.10 eV for O), so, of the growths that its competing phases allow, the one that needs the least of those gases is taken, whether or not it is the best. These energies put the crystal 73 meV per atom above its competing phases of other formulas, so it is taken as level with them, which narrows the chemical potentials' range or fixes them.", "At a charge of −1 the extra electrons spread widely from each of the search's usual starting structures that settled in PBEsol, whose conduction band lies too low. So four distorted starting structures were relaxed again at a k-point where that band lies 0.34 eV higher. The lowest structure that kept those electrons localised was relaxed in r²SCAN at the usual k-point, and kept them there too.", "These further numbers aren't settled. The distortion that traps the electron costs 1.24 eV, so that its light would peak at 0.73 eV.", "With the Fermi level at the valence-band top, the formation energy is 1.54 eV at a charge of 0. By these runs that charge is never stable.", "With the Fermi level less than 0.44 eV above the valence-band top its energy is below zero, so it would form until it had pushed the Fermi level back. No growth is in equilibrium with so unstable a crystal. Its own atoms' chemical potentials are on average 0.07 eV higher than those that are used, and one element's may be many times that, which would shift the formation energies, but not the levels."]}, "run_times": {"this_property": ["Our DFT code, r²SCAN single point (24 atoms, 24 k-points): 17 s on 4 vCPUs (AMD EPYC).", "Our DFT code, HSE06 single point with band energies (24 atoms, 24 k-points, bands at 3 k-points): 3.6 min on 16 vCPUs (AMD EPYC).", "Our DFT code, r²SCAN single point with band energies (24 atoms, 64 k-points, bands at 4 k-points): 27 s on 4 vCPUs (AMD EPYC).", "Our DFT code, r²SCAN DFPT Γ-point phonons, permittivity and Born charges with their ground state (24 atoms, 40 k-points, further k-points of its own for the field's response): 1.8 min on 16 vCPUs (AMD EPYC).", "Our DFT code, r²SCAN DFPT Γ-point phonons with their ground state (24 atoms, 168 k-points): 3.5 min on 16 vCPUs (AMD EPYC).", "pydefect, finite-size charge corrections, 15 runs: 2 to 5 s each on 4 vCPUs, summing to 42 s.", "Our DFT code, r²SCAN single point, 4 runs (96 atoms, 1 k-point): from 38 s (charged cell) to 91 s on 4 vCPUs (Intel Xeon), summing to 3.8 min.", "Our DFT code, r²SCAN single point with band energies (24 atoms, 64 k-points, bands at 14 k-points): 40 s on 4 vCPUs (Intel Xeon).", "Its runs, timed or not, include those on the perfect crystal, and any on an element, but not those behind its hull of competing phases."]}}